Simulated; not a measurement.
{"material": "amorphous SiO₂/largely crystalline HfO₂ with an oxide layer of 75% Dy and 25% Rb", "family": "dipole layers between amorphous silica and largely crystalline hafnia", "design": {"dopant": "Rb", "codopant": "Dy", "share": 75}, "added_cations_1e14_per_cm2": {"Dy": 5.44, "Rb": 1.81}, "method": "Learned potentials made this structure. NEP89 quenched the two films, and PET-MAD relaxed them, and then, with every mass set to 25 u, melted the middle of the stack at 5000 K, held it at 3200 K for 4.5 ps, cooled it to 1400 K in 9 ps and then to 100 K, and relaxed it. r²SCAN in our DFT code at 500 eV (PAW, Γ point, dipole correction) then relaxed it for up to 12 steps, towards 0.12 eV/Å. Atoms tagged 0 stayed where the potentials put them, and those tagged 2 moved as one body. The undoped stacks' and crystalline oxides' values were calculated beforehand in our DFT code, with the same PAW files. A threshold shift is the vacuum step of a blank, which is the same stack with a layer of HfO₂, less this stack's. The learned potential is poor for open 4f shells, so it melted Y in place of Dy, and only the DFT relaxation tells the two apart. There Dy is trivalent, with its 4f electrons held in the core, so their levels are left out of the gap.", "check_against_measurements": "This method missed its check: for six elements, differences between mean shifts were 0.32 V off, where 0.25 was allowed and predicting no change gives 0.44. That supports a large change's direction, and not its size. The other quantities are unchecked. Measured with Dy alone, in other stacks: about −0.25 V from a 1 nm cap, of which an unknown share reached the interface (Van Elshocht et al., Journal of Vacuum Science and Technology B 27, 209, 2009). No measured shift was compared for Rb.", "limits": "There is no silicon channel, gate metal or fixed charge, and the layer was put at the interface by hand. The potentials have no explicit long-range electrostatics. PET-MAD's energies favour large dipoles more than r²SCAN's do, so it probably exaggerates differences between layers. The slab's free faces can set its gap. The melt's height is fixed by an assumed volume for each oxide, which the added thickness mostly repeats.", "note": "This is one small glass. Its step scatters from glass to glass by 0.6 to 1.2 V, depending on the layer, so only the mean of many is a prediction. A state's shares are as our DFT code divides it among the atoms, and another division would give other shares.", "caution": "Some of these results are doubtful; see the notes after them.", "zero_of_the_shifts": "The blank only adds HfO₂ to HfO₂, which should shift nothing, yet its vacuum step lies 0.26 ± 0.05 V from that of the stack with no layer, for an unknown cause. So the zero of these shifts is unsure by about that much, and those from the blank were mostly more negative than the measured ones.", "threshold_shift_of_all_cells_V": {"mean": -0.789, "standard_error": 0.092, "cells": 127, "mean_from_the_stack_with_no_layer": -0.521}, "r2SCAN": {"vacuum_step_hafnia_less_silica_eV": -1.524, "slab_gap_eV": 3.75, "highest_filled_state_shares": {"O": 0.94, "Si": 0.04, "Hf": 0.0, "Dy": 0.0, "Rb": 0.02}, "lowest_empty_state_shares": {"O": 0.54, "Si": 0.01, "Hf": 0.35, "Dy": 0.1, "Rb": 0.0}, "threshold_shift_V": -0.136, "largest_force_left_eV_per_angstrom": 0.104, "dopants": {"Dy": {"effective_coordination_number": 5.22, "oxygen_bond_angstrom": 2.273, "share_of_its_oxygens_on_Si": 0.6, "share_of_its_oxygens_on_Hf": 0.48}, "Rb": {"effective_coordination_number": 7.08, "oxygen_bond_angstrom": 2.951, "share_of_its_oxygens_on_Si": 0.87, "share_of_its_oxygens_on_Hf": 0.27}}, "Si_O_Si_bridges": 41, "oxygens_on_one_Si": 15, "O_O_bonds": 0}, "structure_from_the_learned_potentials": {"cell_angstrom": [10.5, 10.5, 29.0], "elements": "O O O O O O Si O O O O Si O Si O O O O O O Si Si O O O Si O O Si Si O O Si O O O Si Si O O O Si O Si O Si O O O O O Si Si Si O O Si Si O Si O Si O Si O O O Si O O O Si O Hf Hf O O Hf O Hf Hf O O Hf O O Hf O O O O O Hf Hf Hf O O O O O O Hf O Hf O O O Hf O Hf O Hf Hf Hf O O Hf O O O O O O Hf O O O O O O O O Hf O O O Hf Hf O O Hf Hf O O Dy Dy Dy O O Dy Dy Dy O Rb O Rb O O O O O O", "tags": "011100101001001010101011100101000010110010110100011001110010010011011101122211221122222221111111222122221222111221111121211112221121122121222111111111111111111111", "positions_angstrom": [[5.513, 0.102, 5.458], [9.853, 0.455, 9.714], [10.111, 6.168, 12.282], [5.954, 7.11, 10.429], [1.048, 9.253, 6.222], [4.401, 6.578, 8.346], [4.365, 3.516, 9.604], [0.268, 1.223, 5.417], [7.731, 2.304, 10.935], [9.171, 1.807, 7.403], [7.974, 6.078, 5.289], [5.966, 5.569, 10.986], [6.774, 4.021, 6.267], [9.333, 6.546, 8.031], [10.229, 0.245, 12.386], [2.059, 8.61, 8.536], [1.658, 9.99, 10.719], [5.366, 3.629, 8.349], [9.449, 6.675, 9.634], [2.837, 3.448, 8.909], [5.017, 7.747, 9.307], [8.251, 4.642, 6.068], [5.564, 9.728, 14.183], [9.461, 7.68, 16.91], [5.825, 5.42, 12.566], [6.03, 10.327, 8.472], [4.247, 4.987, 6.304], [6.352, 0.204, 10.017], [10.263, 1.562, 8.556], [2.34, 8.662, 10.097], [8.074, 7.434, 7.476], [4.642, 2.486, 6.05], [9.298, 1.867, 5.783], [9.106, 3.44, 5.346], [9.806, 5.518, 15.122], [2.879, 0.58, 5.957], [6.363, 1.513, 11.012], [0.109, 6.813, 10.811], [4.71, 0.629, 7.932], [7.489, 8.835, 5.362], [7.29, 4.928, 10.374], [4.408, 0.924, 6.342], [1.668, 7.356, 10.788], [9.172, 5.799, 13.614], [7.22, 0.104, 7.419], [4.662, 8.665, 15.035], [5.75, 8.758, 8.235], [9.016, 5.047, 7.457], [2.831, 7.26, 6.401], [1.846, 3.095, 11.4], [10.015, 8.521, 11.23], [1.318, 0.357, 6.338], [1.547, 7.996, 7.128], [1.515, 3.697, 9.993], [5.454, 8.555, 16.464], [0.726, 5.14, 10.251], [7.268, 7.373, 6.043], [4.265, 6.544, 6.724], [8.092, 10.477, 14.562], [5.257, 3.793, 6.736], [1.049, 0.831, 7.874], [6.579, 0.516, 14.208], [5.643, 7.14, 6.082], [7.098, 10.354, 5.807], [4.968, 2.327, 10.614], [3.94, 8.601, 10.214], [0.276, 7.023, 7.411], [0.012, 10.109, 10.957], [4.513, 7.104, 14.661], [0.146, 2.955, 9.289], [8.124, 0.929, 5.145], [1.611, 9.03, 15.316], [5.8, 9.953, 20.165], [0.436, 1.879, 23.424], [0.436, 7.134, 23.422], [5.689, 3.032, 23.846], [2.196, 9.892, 20.17], [4.193, 5.324, 15.646], [9.19, 8.284, 23.847], [9.187, 9.719, 22.318], [9.347, 3.392, 18.424], [0.832, 7.835, 14.527], [2.181, 8.282, 23.848], [7.436, 7.135, 23.427], [7.436, 0.63, 21.838], [3.935, 0.63, 21.836], [2.186, 4.468, 22.326], [5.686, 8.283, 23.855], [9.186, 5.841, 23.796], [5.686, 4.889, 20.15], [9.265, 1.964, 19.919], [0.652, 7.931, 19.382], [9.228, 8.54, 18.751], [2.476, 8.446, 18.674], [5.724, 8.825, 18.41], [7.978, 1.984, 17.707], [7.44, 3.356, 22.031], [3.936, 5.881, 21.84], [0.439, 5.873, 21.843], [10.441, 5.133, 17.887], [0.438, 3.347, 22.033], [3.936, 7.132, 23.427], [5.683, 0.592, 23.792], [2.185, 9.717, 22.317], [7.586, 9.883, 18.146], [0.436, 8.597, 22.024], [2.189, 5.84, 23.797], [5.688, 4.472, 22.321], [7.052, 7.244, 18.391], [3.926, 0.835, 19.724], [7.681, 4.609, 17.984], [5.686, 9.72, 22.323], [9.19, 4.47, 22.325], [7.504, 0.825, 19.633], [9.069, 6.988, 19.985], [9.252, 4.557, 20.166], [3.836, 5.486, 19.397], [2.295, 1.87, 19.5], [2.184, 3.029, 23.854], [2.24, 5.516, 15.629], [3.936, 3.355, 22.036], [4.294, 7.502, 19.193], [2.146, 4.735, 20.237], [7.506, 5.73, 19.702], [4.236, 3.832, 14.47], [9.185, 0.589, 23.791], [3.937, 8.603, 22.038], [0.436, 0.623, 21.839], [6.398, 4.822, 15.63], [3.924, 9.961, 18.228], [7.435, 5.882, 21.843], [9.066, 9.95, 20.254], [0.538, 0.904, 19.614], [9.186, 3.031, 23.851], [5.684, 5.841, 23.795], [6.279, 1.782, 15.205], [7.436, 1.886, 23.42], [0.496, 5.945, 19.706], [7.435, 8.604, 22.036], [2.185, 0.587, 23.789], [3.935, 1.882, 23.422], [0.71, 6.4, 16.378], [4.427, 4.658, 17.625], [0.038, 10.093, 18.148], [9.023, 3.994, 10.93], [6.297, 3.702, 13.693], [9.492, 0.617, 16.548], [0.157, 2.112, 17.682], [0.556, 10.258, 15.19], [7.749, 6.47, 16.195], [9.592, 9.06, 13.584], [6.133, 3.084, 17.182], [3.16, 9.381, 14.918], [2.767, 1.236, 12.972], [8.474, 4.413, 13.134], [2.739, 5.528, 12.64], [6.245, 1.204, 12.681], [4.538, 4.876, 10.46], [1.768, 8.326, 16.783], [8.293, 7.13, 14.005], [5.636, 1.827, 19.097], [2.196, 6.374, 18.371]]}, "structure_after_r2SCAN": {"cell_angstrom": [10.5, 10.5, 29.0], "elements": "O O O O O O Si O O O O Si O Si O O O O O O Si Si O O O Si O O Si Si O O Si O O O Si Si O O O Si O Si O Si O O O O O Si Si Si O O Si Si O Si O Si O Si O O O Si O O O Si O Hf Hf O O Hf O Hf Hf O O Hf O O Hf O O O O O Hf Hf Hf O O O O O O Hf O Hf O O O Hf O Hf O Hf Hf Hf O O Hf O O O O O O Hf O O O O O O O O Hf O O O Hf Hf O O Hf Hf O O Dy Dy Dy O O Dy Dy Dy O Rb O Rb O O O O O O", "tags": "011100101001001010101011100101000010110010110100011001110010010011011101122211221122222221111111222122221222111221111121211112221121122121222111111111111111111111", "positions_angstrom": [[5.513, 0.102, 5.458], [9.826, 0.426, 9.656], [10.187, 6.108, 12.159], [5.922, 7.168, 10.447], [1.048, 9.253, 6.222], [4.401, 6.578, 8.346], [4.359, 3.537, 9.592], [0.268, 1.223, 5.417], [7.764, 2.374, 10.725], [9.171, 1.807, 7.403], [7.974, 6.078, 5.289], [5.934, 5.604, 10.91], [6.774, 4.021, 6.267], [9.333, 6.546, 8.031], [10.127, 0.21, 12.3], [2.059, 8.61, 8.536], [1.649, 10.019, 10.703], [5.366, 3.629, 8.349], [9.433, 6.599, 9.633], [2.837, 3.448, 8.909], [5.0, 7.769, 9.296], [8.251, 4.642, 6.068], [5.644, 9.69, 13.888], [9.555, 7.669, 16.57], [5.878, 5.397, 12.483], [6.03, 10.327, 8.472], [4.247, 4.987, 6.304], [6.368, 0.205, 10.0], [10.263, 1.562, 8.556], [2.355, 8.701, 10.089], [8.074, 7.434, 7.476], [4.642, 2.486, 6.05], [9.298, 1.867, 5.783], [9.106, 3.44, 5.346], [9.845, 5.429, 14.915], [2.879, 0.58, 5.957], [6.425, 1.557, 10.902], [0.181, 6.791, 10.724], [4.71, 0.629, 7.932], [7.489, 8.835, 5.362], [7.204, 4.979, 10.183], [4.408, 0.924, 6.342], [1.722, 7.373, 10.77], [9.201, 5.721, 13.427], [7.22, 0.104, 7.419], [4.741, 8.611, 14.72], [5.75, 8.758, 8.235], [9.016, 5.047, 7.457], [2.831, 7.26, 6.401], [1.829, 3.146, 11.377], [10.044, 8.484, 11.117], [1.318, 0.357, 6.338], [1.547, 7.996, 7.128], [1.527, 3.708, 9.952], [5.571, 8.486, 16.13], [0.811, 5.191, 10.092], [7.268, 7.373, 6.043], [4.265, 6.544, 6.724], [8.151, 10.404, 14.413], [5.257, 3.793, 6.736], [1.049, 0.831, 7.874], [6.66, 0.464, 14.035], [5.643, 7.14, 6.082], [7.098, 10.354, 5.807], [5.006, 2.379, 10.619], [3.951, 8.669, 10.19], [0.276, 7.023, 7.411], [-0.003, 10.094, 10.89], [4.534, 7.055, 14.375], [0.152, 2.954, 9.28], [8.124, 0.929, 5.145], [1.71, 8.969, 15.004], [5.916, 9.933, 19.823], [0.557, 1.866, 23.078], [0.558, 7.121, 23.076], [5.81, 3.019, 23.5], [2.321, 9.872, 19.826], [4.277, 5.248, 15.341], [9.312, 8.27, 23.501], [9.309, 9.706, 21.973], [9.466, 3.371, 18.102], [0.936, 7.758, 14.232], [2.303, 8.268, 23.503], [7.557, 7.122, 23.082], [7.557, 0.617, 21.492], [4.057, 0.616, 21.49], [2.308, 4.455, 21.98], [5.808, 8.27, 23.509], [9.308, 5.828, 23.45], [5.812, 4.86, 19.812], [9.392, 1.945, 19.603], [0.768, 7.914, 19.038], [9.356, 8.523, 18.414], [2.6, 8.429, 18.337], [5.84, 8.816, 18.066], [8.087, 1.981, 17.417], [7.561, 3.343, 21.685], [4.058, 5.868, 21.495], [0.561, 5.859, 21.497], [10.573, 5.099, 17.581], [0.559, 3.334, 21.688], [4.057, 7.119, 23.081], [5.805, 0.579, 23.447], [2.307, 9.704, 21.971], [7.708, 9.871, 17.802], [0.558, 8.583, 21.678], [2.31, 5.826, 23.451], [5.809, 4.459, 21.976], [7.144, 7.226, 18.086], [4.043, 0.806, 19.383], [7.818, 4.62, 17.638], [5.807, 9.707, 21.977], [9.312, 4.457, 21.979], [7.627, 0.814, 19.298], [9.194, 6.964, 19.638], [9.366, 4.536, 19.835], [3.956, 5.483, 19.08], [2.42, 1.846, 19.156], [2.306, 3.016, 23.508], [2.31, 5.413, 15.359], [4.058, 3.342, 21.69], [4.422, 7.488, 18.855], [2.268, 4.721, 19.904], [7.627, 5.713, 19.371], [4.307, 3.708, 14.239], [9.307, 0.576, 23.445], [4.059, 8.59, 21.692], [0.557, 0.61, 21.493], [6.464, 4.759, 15.344], [4.043, 9.941, 17.876], [7.557, 5.869, 21.497], [9.188, 9.932, 19.912], [0.661, 0.883, 19.272], [9.308, 3.018, 23.505], [5.806, 5.828, 23.449], [6.34, 1.703, 15.049], [7.558, 1.873, 23.074], [0.618, 5.931, 19.38], [7.557, 8.59, 21.69], [2.306, 0.574, 23.444], [4.057, 1.869, 23.076], [0.812, 6.355, 16.082], [4.528, 4.645, 17.319], [0.156, 10.078, 17.812], [8.987, 4.114, 10.686], [6.363, 3.599, 13.443], [9.579, 0.604, 16.24], [0.269, 2.096, 17.359], [0.634, 10.174, 14.917], [7.786, 6.426, 15.954], [9.611, 8.957, 13.44], [6.223, 3.064, 16.902], [3.247, 9.346, 14.603], [2.743, 1.35, 12.996], [8.506, 4.357, 12.902], [2.71, 5.518, 12.521], [6.411, 1.234, 12.554], [4.492, 4.918, 10.419], [1.887, 8.274, 16.465], [8.31, 7.042, 13.799], [5.75, 1.816, 18.802], [2.318, 6.362, 18.059]]}, "notes_on_the_results": {"known_limit": "Where our DFT code holds a lanthanide's 4f shell in the core, it uses pslibrary's PAW files with an added f projector. That projector was set by agreement with VASP, so a repeat in VASP isn't wholly independent. "}, "run_times": ["melt and quench of 2 cells with the learned potential PET-MAD, 64 runs (162 atoms): 2,013 to 7,165 s each on 4 vCPUs (AMD EPYC, Intel Xeon).", "r²SCAN relaxation in our DFT code, 127 runs (162 atoms): 134 to 1,082 s each on 16 vCPUs (AMD EPYC, Intel Xeon).", "HSE06 single point in our DFT code, 4 runs (162 atoms): 441 to 840 s each on 16 vCPUs (AMD EPYC, Intel Xeon)."]}